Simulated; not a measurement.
{"formula": "Ca3InGa", "space_group": "Cmcm", "property": "Bader charges", "method": {"name": "r²SCAN, with Bader's analysis of the density", "program": "our DFT code", "known_error": "In our tests on over 100 crystals, our DFT code's and VASP's mean charges of an element differed by 0.01 e in the median, and by about 0.3 e at most, in perchlorates, where our DFT code's match a calculation with all the electrons."}, "notes": ["Sites are numbered by element in the order of the structure's list, and are given only where an element's atoms differ by 0.05 e or more.", "A Bader charge is not an oxidation state: in a salt it's usually smaller, and in an alloy it also counts how the atoms share the space.", "Our own script averages the atoms' charges, and gives any maximum of the density on a bond between two like atoms of a non-metal or metalloid to those atoms.", "Electrons between the atoms, as in an electride, count as an atom's unless the density has a maximum there."], "values": {"mean_charges_e": {"Ca": 1.23, "In": -1.89, "Ga": -1.79}, "charges_of_unlike_sites_e": {"Ca1": 1.18, "Ca2": 1.31, "Ca3": 1.19}, "mean_basin_volumes_Å3": {"Ca": 18.0, "In": 49.5, "Ga": 45.0}}, "structure": {"cell": {"a": 5.318, "b": 21.026, "c": 5.306}, "sites": [["Ca", "4c", 0, 0.0734, 0.25], ["Ca", "4c", 0, 0.2501, 0.25], ["Ca", "4c", 0, 0.4272, 0.25], ["In", "4c", 0, 0.6585, 0.25], ["Ga", "4c", 0, 0.8431, 0.25]], "relaxed_in": "r²SCAN", "starting_structure": "a calculated one from the Alexandria database"}, "ground_state": {"method": "r²SCAN", "program": "our DFT code", "energy_above_hull_meV_per_atom": 74, "magnetic_order": "none"}, "run_times": {"this_property": ["Our DFT code, r²SCAN single point with Bader charges (10 atoms, 320 k-points): 27 s on 4 vCPUs (AMD EPYC)."]}}